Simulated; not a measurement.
{"formula": "K4Ag2AsP", "space_group": "Amm2", "property": "Bader charges", "method": {"name": "r²SCAN+rVV10, with Bader's analysis of the density", "program": "our DFT code", "known_error": "In our tests on over 100 crystals, our DFT code's and VASP's mean charges of an element differed by 0.01 e in the median, and by about 0.3 e at most, in perchlorates, where our DFT code's match a calculation with all the electrons."}, "notes": ["A Bader charge is not an oxidation state: in a salt it's usually smaller, and in an alloy it also counts how the atoms share the space.", "Our own script averages the atoms' charges, and gives any maximum of the density on a bond between two like atoms of a non-metal or metalloid to those atoms.", "The remaining notes are on the crystal's structure and ground state.", "The gap in r²SCAN+rVV10 is typically 20 to 30% too narrow, by our tests."], "values": {"mean_charges_e": {"K": 0.74, "Ag": -0.24, "As": -1.24, "P": -1.26}, "mean_basin_volumes_Å3": {"K": 22.5, "Ag": 29.5, "As": 39.6, "P": 37.1}}, "structure": {"cell": {"a": 5.912, "b": 9.813, "c": 7.777}, "sites": [["K", "4d", 0, 0.1697, 0], ["K", "4e", 0.5, 0.172, 0.2816], ["Ag", "4c", 0.2522, 0, 0.6486], ["As", "2a", 0, 0, 0.3848], ["P", "2b", 0.5, 0, 0.8996]], "relaxed_in": "r²SCAN+rVV10", "starting_structure": "a calculated one from the Open Quantum Materials Database"}, "ground_state": {"method": "r²SCAN+rVV10", "program": "our DFT code", "energy_above_hull_meV_per_atom": 1, "magnetic_order": "none"}, "run_times": {"this_property": ["Our DFT code, r²SCAN+rVV10 single point with Bader charges (8 atoms, 180 k-points): 45 s on 4 vCPUs (Intel Xeon)."]}}